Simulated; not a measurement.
{"material": "Ni₃Al on AlGaN₂(0001)", "family": "contacts to nitride semiconductors", "design": {"semiconductor": "AlGaN2", "face": "(0001)", "contact": "Ni3Al"}, "name": "Ni₃Al on AlGaN₂(0001)", "semiconductor": "AlGaN2", "semiconductor_face": "(0001)", "contact": "Ni3Al", "contact_structure": "Cu₃Au type", "contact_space_group": "Pm-3m", "spin": "collinear, started from parallel moments", "terminating_element": null, "segregated_element": null, "method": "Periodic cells of alternating semiconductor and contact, each with two interfaces and its own orientation of the contact, which takes the strain. The learned potential PET-MAD chose each cell's endings and arrangement. Our DFT code then relaxed all but the semiconductor's middle in r²SCAN (PAW, 480 eV). A barrier joins r²SCAN's Fermi level to the bulk's HSE06 band edges through the electrostatic potential in that middle, with spin–orbit coupling in the valence edge. It is the named face's, and the interface energy is the mean of that face's and the opposite one's. The interface energy is against the bulk semiconductor and the strained contact, whose strain energy is r²SCAN's, at the chemical potentials given, which are in the middle of any range that is left free, and against the pure element for any added atoms. What any stress in that crystal adds to their difference is taken out. The comparison with measurements doesn't test that strain energy. The interface energy with no reservoir has each cell at the potentials that favour it least, of those that the two crystals allow with the difference between the two mixed elements held as given. A relaxation has settled once its forces are under 0.12 eV/Å and the next step promises under 0.03 eV, or once they are under 0.35 eV/Å and two steps have gained under 0.03 eV.", "check_against_measurements": {"summary": "This method failed its comparison with measurements on such contacts. Against published electron barriers of 13 contacts on GaN and AlN, it was 1.16 eV off (root mean square), though studies of n-type and p-type layers differ by more than that among themselves. Within one study, the difference between two contacts was 1.00 eV off, which is worse than the 0.42 eV of predicting none. AlGaN₂, BN, most compounds and interface energies are unchecked. That comparison came before the search was made to favour stoichiometric faces, and a rerun of most of its cases was still worse than predicting none. The calculated gaps of GaN and AlN are 3.15 and 5.61 eV, against a measured 3.43 (Liu et al., MRS Proceedings) and 6.02 (Physical Review B 82, 075208, 2010). So these values are this method's, and aren't known to be a real contact's.", "properties": {}}, "notes": ["across this face the ordered alloy is a stack of pure planes, and each face is tried with only three of its four endings, so which parent compound's layer the contact meets, and a surplus of up to a plane, needn't be a preference", "on this polar face the barrier is rough, as the potential's slope in the semiconductor's middle is followed in a straight line to the face", "every interface is clean and at 0 K; the search lets the outer 3 to 4 Å of each crystal mix, which for a reactive metal can take up most or all of the contact, as that may be only 11 Å thick", "the search is short and can miss the lowest arrangement, and the barriers have no image lowering or band bending", "the k-mesh is shifted to leave out the zone's centre, so states at a band's very edge aren't sampled; a negative barrier means that the Fermi level lies in the band, and its size is rough", "VASP supplied the band edges' small steps from the k-mesh to the true extrema, and the spin–orbit shift", "the two mixed elements' chemical potentials differ as the energies of formation of AlN and GaN do, or as nearly as the contact allows", "in choosing the cells, any more or less N than a stoichiometric face has was priced at whichever end of the semiconductor's range of chemical potentials favours it least", "AlGaN₂ is an ordered crystal, which stands for the alloy with equal parts", "the search could add or remove outer atoms, so the element that meets the contact needn't be the one that usually ends this face"], "electron_barrier_eV": 2.15, "hole_barrier_eV": 2.03, "hse06_band_gap_eV": 4.18, "interface_energy_J_per_m2": 1.93, "interface_energy_with_no_reservoir_J_per_m2": 1.93, "values_are": "means over the cells", "cells_without_a_result": 0, "barrier_standard_error_eV": 0.19, "barrier_standard_error_is": "from the 0.27 eV by which such a contact's cells usually scatter", "chemical_potentials_against_the_elements_eV": {"Al": -1.7, "Ga": 0.0, "N": -1.42, "Ni": 0.0}, "cells": [{"contact_face": "(111)", "contact_strains_percent": [-3.6, -3.6], "area_angstrom2": 60.0, "formula": "Al49Ga35N63Ni58", "electron_barrier_eV": 2.2, "hole_barrier_eV": 1.99, "interface_energy_J_per_m2": 1.83, "rough_electron_barrier_at_the_opposite_face_eV": 2.14, "k_mesh": [4, 4, 1], "largest_force_eV_per_angstrom": 0.043, "relaxation_settled": true, "thickest_mixed_layer_angstrom": 0.1, "contact_atoms": 79, "contact_atoms_over_3.6_angstrom_from_the_semiconductors": 54, "structure_from_the_learned_potential": {"lattice_angstrom": [[-1.573, 8.172, 0.0], [-6.291, -5.448, 0.0], [-1.041, 3.648, 37.599]], "species": ["Ni", "Ni", "Ni", "Ni", "Ni", "Ni", "Ni", "Ni", "Ni", "Al", "Al", "Al", "Al", "Al", "Al", "Ni", "Ni", "Ni", "Ni", "N", "N", "N", "N", "N", "N", "N", "Ga", "Ga", "Ga", "Ga", "Ga", "Ga", "Ga", "N", "N", "N", "N", "N", "N", "N", "Al", "Al", "Al", "Al", "Al", "Al", "Al", "N", "N", "N", "N", "N", "N", "N", "Ga", "Ga", "Ga", "Ga", "Ga", "Ga", "Ga", "N", "N", "N", "N", "N", "N", "N", "Al", "Al", "Al", "Al", "Al", "Al", "Al", "N", "N", "N", "N", "N", "N", "N", "Ga", "Ga", "Ga", "Ga", "Ga", "Ga", "Ga", "N", "N", "N", "N", "N", "N", "N", "Al", "Al", "Al", "Al", "Al", "Al", "Al", "N", "N", "N", "N", "N", "N", "N", "Ga", "Ga", "Ga", "Ga", "Ga", "Ga", "Ga", "N", "N", "N", "N", "N", "N", "N", "Al", "Al", "Al", "Al", "Al", "Al", "Al", "Al", "N", "N", "N", "N", "N", "N", "N", "Ga", "Ga", "Ga", "Ga", "Ga", "Ga", "Al", "Ni", "Ni", "Ni", "Ga", "Ni", "Ni", "Ni", "Ni", "Ni", "Ni", "Al", "Ni", "Ni", "Ni", "Ni", "Ni", "Ni", "Al", "Ni", "Ni", "Ni", "Al", "Al", "Ni", "Ni", "Ni", "Ni", "Ni", "Ni", "Ni", "Ni", "Ni", "Al", "Al", "Al", "Ni", "Ni", "Ni", "Ni", "Ni", "Ni", "Ni", "Ni", "Ni", "Al", "Al", "Al", "Ni", "Ni", "Ni", "Ni", "Ni", "Ni", "Ni", "Ni", "Ni", "Al", "Al", "Al"], "cartesian_positions_angstrom": [[-1.022, 2.736, -14.42], [-6.545, -0.498, -14.415], [-5.011, -2.269, -14.418], [-4.985, 4.082, -14.3], [-1.78, 0.466, -14.302], [-1.84, 6.742, -14.296], [-2.665, -1.794, -14.3], [-5.767, 1.798, -14.288], [-3.401, 2.261, -14.267], [-4.225, 0.003, -14.202], [-2.618, 4.494, -14.199], [-5.736, -4.529, -14.199], [-6.641, 0.584, -12.362], [-4.032, -2.731, -12.362], [-1.882, 2.108, -12.362], [-4.757, 2.746, -12.316], [-2.826, -0.236, -12.284], [-0.359, -0.165, -12.279], [-3.107, 5.828, -12.279], [-6.315, 0.029, -10.6], [-1.588, 2.685, -10.601], [-4.68, -2.721, -10.599], [-3.144, -0.0, -10.451], [-3.146, 5.447, -10.446], [-0.001, -0.003, -10.446], [-4.719, 2.722, -10.446], [-4.74, -0.895, -9.925], [-1.574, 4.51, -9.924], [-6.266, -3.622, -9.921], [-3.161, 1.807, -9.816], [-6.291, 1.831, -9.813], [-1.574, -0.909, -9.789], [-4.704, 4.53, -9.812], [-1.566, 4.525, -7.938], [-4.732, -0.907, -7.939], [-6.282, -3.621, -7.937], [-3.142, 1.817, -7.872], [-6.291, 1.81, -7.87], [-4.722, 4.541, -7.869], [-1.573, -0.909, -7.846], [-3.158, -0.007, -7.316], [-6.297, -0.011, -7.326], [-1.561, 2.722, -7.326], [-3.134, 5.44, -7.315], [0.0, 0.012, -7.315], [-4.723, -2.714, -7.325], [-4.718, 2.723, -7.297], [-4.721, -2.719, -5.434], [-6.295, -0.004, -5.434], [-3.155, -0.002, -5.426], [-4.719, 2.724, -5.415], [0.001, 0.008, -5.425], [-1.57, 2.723, -5.434], [-3.14, 5.443, -5.425], [-6.289, -3.628, -4.756], [-1.572, 4.537, -4.755], [-4.723, -0.907, -4.755], [-6.294, 1.814, -4.759], [-1.574, -0.908, -4.763], [-3.143, 1.815, -4.759], [-4.719, 4.544, -4.759], [-6.291, -3.632, -2.798], [-1.573, 4.54, -2.798], [-4.718, -0.908, -2.798], [-6.291, 1.816, -2.798], [-1.573, -0.908, -2.798], [-3.145, 1.816, -2.798], [-4.718, 4.54, -2.798], [-4.718, -2.724, -2.226], [-6.291, 0.0, -2.226], [-3.145, 0.0, -2.226], [-4.718, 2.724, -2.226], [0.0, 0.0, -2.226], [-1.573, 2.724, -2.226], [-3.145, 5.448, -2.226], [-4.718, -2.724, -0.334], [-6.291, 0.0, -0.334], [-3.145, 0.0, -0.334], [-4.718, 2.724, -0.334], [0.0, 0.0, -0.334], [-1.573, 2.724, -0.334], [-3.145, 5.448, -0.334], [-6.291, -3.632, 0.334], [-1.573, 4.54, 0.334], [-4.718, -0.908, 0.334], [-6.291, 1.816, 0.334], [-1.573, -0.908, 0.334], [-3.145, 1.816, 0.334], [-4.718, 4.54, 0.334], [-6.291, -3.632, 2.3], [-1.573, 4.54, 2.3], [-4.718, -0.908, 2.3], [-6.291, 1.816, 2.3], [-1.573, -0.908, 2.3], [-3.145, 1.816, 2.3], [-4.718, 4.54, 2.3], [-4.718, -2.724, 2.872], [-6.291, 0.0, 2.872], [-3.145, 0.0, 2.872], [-4.718, 2.724, 2.872], [0.0, 0.0, 2.872], [-1.573, 2.724, 2.872], [-3.145, 5.448, 2.872], [-4.717, -2.724, 4.772], [-6.292, 0.001, 4.766], [-3.147, 0.001, 4.766], [-4.72, 2.724, 4.766], [-0.003, -0.0, 4.772], [-1.574, 2.727, 4.772], [-3.146, 5.449, 4.766], [-6.292, -3.631, 5.427], [-1.573, 4.548, 5.429], [-4.719, -0.904, 5.426], [-6.289, 1.815, 5.426], [-1.579, -0.91, 5.429], [-3.149, 1.816, 5.426], [-4.714, 4.538, 5.429], [-6.288, 1.812, 7.391], [-3.15, 1.818, 7.391], [-4.714, -0.903, 7.391], [-1.572, 4.553, 7.397], [-4.708, 4.534, 7.397], [-1.584, -0.913, 7.397], [-6.29, -3.632, 7.407], [-1.577, 8.152, 7.934], [-1.588, 2.739, 7.936], [-4.698, -2.716, 7.936], [-3.149, 0.008, 7.974], [-4.722, 2.718, 7.974], [-6.283, 0.001, 7.974], [-3.146, 5.449, 7.984], [-6.292, -3.633, 10.264], [-1.589, 8.191, 9.837], [-1.55, 2.728, 9.84], [-4.728, -2.746, 9.839], [-4.731, 2.709, 9.875], [-6.272, -0.002, 9.874], [-3.156, 0.02, 9.875], [-3.147, 5.449, 9.895], [-1.544, 4.542, 10.574], [-1.591, -0.881, 10.573], [-4.733, 4.514, 10.577], [-3.13, 1.852, 10.601], [-4.698, -0.94, 10.602], [-6.331, 1.813, 10.6], [-3.14, 5.459, 12.871], [-3.915, 3.181, 12.83], [-7.07, 0.476, 12.823], [-3.153, -0.902, 12.83], [-6.286, -3.621, 12.976], [-0.788, -0.443, 12.888], [-3.922, -3.17, 12.896], [-1.563, 3.647, 12.9], [-6.279, 2.735, 12.922], [-2.359, 1.368, 12.93], [-5.5, -1.347, 12.933], [-4.715, 0.918, 12.973], [-4.185, 4.55, 14.961], [-1.83, -1.351, 14.955], [-1.827, 5.004, 14.956], [-1.04, 0.91, 15.008], [-4.966, -4.069, 15.009], [-6.554, -2.26, 15.016], [-7.326, 1.819, 14.973], [-3.402, 0.457, 15.002], [-4.967, 2.287, 14.997], [-5.768, 0.012, 14.999], [-2.624, 2.732, 14.992], [-4.185, -1.797, 14.992], [-3.664, 1.824, 17.074], [-5.235, -2.715, 17.08], [-2.092, 6.365, 17.031], [-1.305, 2.272, 17.078], [-2.873, -2.259, 17.052], [-6.02, 1.375, 17.053], [-2.873, 4.099, 17.052], [-4.457, -0.444, 17.075], [-6.019, -4.984, 17.059], [-5.225, 3.649, 17.061], [-6.814, -0.902, 17.061], [-2.097, 0.005, 17.06], [-6.276, 2.741, 19.106], [-1.564, 3.635, 19.139], [-3.145, -0.897, 19.138], [-3.918, 3.193, 19.14], [-5.5, -1.361, 19.145], [-0.789, -0.446, 19.102], [-3.916, -3.166, 19.141], [-7.068, 0.455, 19.099], [-2.359, 1.37, 19.144], [-6.284, -3.627, 19.156], [-3.137, 5.458, 19.142], [-4.715, 0.918, 19.152], [-1.057, 0.905, 21.202], [-4.181, 4.545, 21.246], [-5.764, -0.002, 21.199], [-4.961, -4.076, 21.203], [-1.812, 4.993, 21.195], [-3.399, 0.466, 21.24], [-6.552, -2.264, 21.245], [-1.837, -1.349, 21.204], [-4.972, 2.296, 21.2], [-2.614, 2.731, 21.229], [-4.186, -1.81, 21.218], [-7.333, 1.824, 21.092]]}, "structure_relaxed_in_r2scan": {"lattice_angstrom": [[-1.573, 8.172, 0.0], [-6.291, -5.448, 0.0], [-1.041, 3.646, 37.598]], "species": ["Ni", "Ni", "Ni", "Ni", "Ni", "Ni", "Ni", "Ni", "Ni", "Al", "Al", "Al", "Al", "Al", "Al", "Ni", "Ni", "Ni", "Ni", "N", "N", "N", "N", "N", "N", "N", "Ga", "Ga", "Ga", "Ga", "Ga", "Ga", "Ga", "N", "N", "N", "N", "N", "N", "N", "Al", "Al", "Al", "Al", "Al", "Al", "Al", "N", "N", "N", "N", "N", "N", "N", "Ga", "Ga", "Ga", "Ga", "Ga", "Ga", "Ga", "N", "N", "N", "N", "N", "N", "N", "Al", "Al", "Al", "Al", "Al", "Al", "Al", "N", "N", "N", "N", "N", "N", "N", "Ga", "Ga", "Ga", "Ga", "Ga", "Ga", "Ga", "N", "N", "N", "N", "N", "N", "N", "Al", "Al", "Al", "Al", "Al", "Al", "Al", "N", "N", "N", "N", "N", "N", "N", "Ga", "Ga", "Ga", "Ga", "Ga", "Ga", "Ga", "N", "N", "N", "N", "N", "N", "N", "Al", "Al", "Al", "Al", "Al", "Al", "Al", "Al", "N", "N", "N", "N", "N", "N", "N", "Ga", "Ga", "Ga", "Ga", "Ga", "Ga", "Al", "Ni", "Ni", "Ni", "Ga", "Ni", "Ni", "Ni", "Ni", "Ni", "Ni", "Al", "Ni", "Ni", "Ni", "Ni", "Ni", "Ni", "Al", "Ni", "Ni", "Ni", "Al", "Al", "Ni", "Ni", "Ni", "Ni", "Ni", "Ni", "Ni", "Ni", "Ni", "Al", "Al", "Al", "Ni", "Ni", "Ni", "Ni", "Ni", "Ni", "Ni", "Ni", "Ni", "Al", "Al", "Al", "Ni", "Ni", "Ni", "Ni", "Ni", "Ni", "Ni", "Ni", "Ni", "Al", "Al", "Al"], "cartesian_positions_angstrom": [[-1.013, 2.738, -14.429], [-6.552, -0.497, -14.424], [-5.011, -2.249, -14.434], [-4.98, 4.115, -14.253], [-1.777, 0.471, -14.325], [-1.846, 6.75, -14.32], [-2.661, -1.784, -14.325], [-5.788, 1.795, -14.265], [-3.38, 2.255, -14.255], [-4.218, 0.012, -14.229], [-2.615, 4.501, -14.232], [-5.734, -4.525, -14.233], [-6.7, 0.541, -12.36], [-4.055, -2.619, -12.361], [-1.83, 2.097, -12.359], [-4.726, 2.716, -12.351], [-2.819, -0.226, -12.29], [-0.349, -0.166, -12.287], [-3.116, 5.836, -12.287], [-6.322, 0.032, -10.595], [-1.584, 2.681, -10.594], [-4.676, -2.713, -10.594], [-3.142, 0.0, -10.436], [-3.148, 5.449, -10.435], [0.002, -0.004, -10.434], [-4.719, 2.724, -10.437], [-4.74, -0.886, -9.919], [-1.58, 4.509, -9.92], [-6.26, -3.624, -9.919], [-3.166, 1.808, -9.816], [-6.287, 1.836, -9.812], [-1.572, -0.909, -9.797], [-4.702, 4.526, -9.816], [-1.568, 4.525, -7.93], [-4.734, -0.905, -7.93], [-6.281, -3.62, -7.93], [-3.14, 1.819, -7.865], [-6.292, 1.809, -7.862], [-4.724, 4.543, -7.864], [-1.572, -0.908, -7.842], [-3.155, -0.006, -7.316], [-6.298, -0.01, -7.322], [-1.561, 2.722, -7.323], [-3.136, 5.442, -7.316], [-0.0, 0.011, -7.315], [-4.723, -2.713, -7.322], [-4.718, 2.723, -7.299], [-4.72, -2.719, -5.427], [-6.295, -0.004, -5.427], [-3.154, -0.003, -5.422], [-4.718, 2.724, -5.411], [0.002, 0.008, -5.421], [-1.568, 2.723, -5.428], [-3.139, 5.442, -5.422], [-6.288, -3.629, -4.756], [-1.572, 4.535, -4.756], [-4.722, -0.907, -4.756], [-6.293, 1.814, -4.761], [-1.573, -0.908, -4.766], [-3.143, 1.814, -4.761], [-4.718, 4.543, -4.761], [-6.291, -3.632, -2.798], [-1.573, 4.54, -2.798], [-4.718, -0.908, -2.798], [-6.291, 1.816, -2.798], [-1.573, -0.908, -2.798], [-3.145, 1.816, -2.798], [-4.718, 4.54, -2.798], [-4.718, -2.724, -2.226], [-6.291, 0.0, -2.226], [-3.145, 0.0, -2.226], [-4.718, 2.724, -2.226], [0.0, 0.0, -2.226], [-1.573, 2.724, -2.226], [-3.145, 5.448, -2.226], [-4.718, -2.724, -0.334], [-6.291, 0.0, -0.334], [-3.145, 0.0, -0.334], [-4.718, 2.724, -0.334], [0.0, 0.0, -0.334], [-1.573, 2.724, -0.334], [-3.145, 5.448, -0.334], [-6.291, -3.632, 0.334], [-1.573, 4.54, 0.334], [-4.718, -0.908, 0.334], [-6.291, 1.816, 0.334], [-1.573, -0.908, 0.334], [-3.145, 1.816, 0.334], [-4.718, 4.54, 0.334], [-6.291, -3.632, 2.3], [-1.573, 4.54, 2.3], [-4.718, -0.908, 2.3], [-6.291, 1.816, 2.3], [-1.573, -0.908, 2.3], [-3.145, 1.816, 2.3], [-4.718, 4.54, 2.3], [-4.718, -2.724, 2.872], [-6.291, 0.0, 2.872], [-3.145, 0.0, 2.872], [-4.718, 2.724, 2.872], [0.0, 0.0, 2.872], [-1.573, 2.724, 2.872], [-3.145, 5.448, 2.872], [-4.716, -2.725, 4.768], [-6.29, -0.0, 4.763], [-3.146, 0.001, 4.763], [-4.719, 2.723, 4.763], [-0.002, -0.003, 4.768], [-1.574, 2.726, 4.768], [-3.146, 5.448, 4.763], [-6.291, -3.632, 5.423], [-1.573, 4.546, 5.43], [-4.718, -0.905, 5.428], [-6.289, 1.814, 5.429], [-1.579, -0.911, 5.43], [-3.149, 1.815, 5.429], [-4.713, 4.536, 5.43], [-6.289, 1.811, 7.389], [-3.152, 1.816, 7.389], [-4.716, -0.904, 7.388], [-1.572, 4.551, 7.391], [-4.71, 4.532, 7.392], [-1.585, -0.913, 7.392], [-6.292, -3.633, 7.389], [-1.577, 8.154, 7.94], [-1.587, 2.736, 7.94], [-4.702, -2.719, 7.94], [-3.151, 0.006, 7.983], [-4.722, 2.717, 7.984], [-6.284, -0.0, 7.983], [-3.146, 5.447, 7.984], [-6.292, -3.634, 10.278], [-1.588, 8.196, 9.829], [-1.544, 2.723, 9.829], [-4.734, -2.75, 9.83], [-4.728, 2.705, 9.879], [-6.27, -0.001, 9.877], [-3.158, 0.018, 9.877], [-3.146, 5.446, 9.887], [-1.541, 4.54, 10.574], [-1.591, -0.882, 10.571], [-4.734, 4.512, 10.575], [-3.122, 1.853, 10.626], [-4.698, -0.947, 10.627], [-6.336, 1.816, 10.628], [-3.137, 5.463, 12.866], [-3.903, 3.179, 12.84], [-7.065, 0.482, 12.828], [-3.153, -0.903, 12.838], [-6.284, -3.619, 12.976], [-0.781, -0.442, 12.867], [-3.917, -3.171, 12.88], [-1.56, 3.654, 12.885], [-6.274, 2.73, 12.938], [-2.362, 1.375, 12.947], [-5.483, -1.345, 12.948], [-4.713, 0.918, 12.995], [-4.192, 4.554, 14.938], [-1.831, -1.345, 14.933], [-1.828, 5.002, 14.938], [-1.045, 0.911, 14.997], [-4.968, -4.067, 14.999], [-6.557, -2.257, 15.004], [-7.326, 1.818, 14.957], [-3.401, 0.458, 15.018], [-4.972, 2.291, 15.012], [-5.772, 0.011, 15.013], [-2.63, 2.732, 14.979], [-4.186, -1.791, 14.985], [-3.664, 1.826, 17.074], [-5.239, -2.714, 17.071], [-2.091, 6.365, 17.014], [-1.306, 2.271, 17.062], [-2.875, -2.256, 17.039], [-6.023, 1.379, 17.055], [-2.875, 4.099, 17.032], [-4.458, -0.444, 17.083], [-6.018, -4.981, 17.044], [-5.226, 3.656, 17.046], [-6.815, -0.904, 17.048], [-2.095, 0.004, 17.046], [-6.274, 2.748, 19.099], [-1.562, 3.634, 19.124], [-3.143, -0.897, 19.137], [-3.917, 3.197, 19.123], [-5.496, -1.359, 19.146], [-0.787, -0.446, 19.086], [-3.916, -3.161, 19.137], [-7.062, 0.455, 19.088], [-2.358, 1.37, 19.135], [-6.281, -3.625, 19.145], [-3.133, 5.459, 19.128], [-4.711, 0.919, 19.151], [-1.046, 0.904, 21.178], [-4.175, 4.547, 21.231], [-5.753, -0.001, 21.201], [-4.96, -4.072, 21.202], [-1.808, 4.996, 21.174], [-3.395, 0.465, 21.237], [-6.546, -2.267, 21.233], [-1.829, -1.352, 21.195], [-4.967, 2.296, 21.174], [-2.609, 2.733, 21.218], [-4.18, -1.808, 21.252], [-7.327, 1.823, 21.077]]}}, {"contact_face": "(111)", "contact_strains_percent": [-3.6, -3.6], "area_angstrom2": 60.0, "formula": "Al48Ga35N63Ni58", "electron_barrier_eV": 2.1, "hole_barrier_eV": 2.08, "interface_energy_J_per_m2": 2.03, "rough_electron_barrier_at_the_opposite_face_eV": 2.08, "k_mesh": [4, 4, 1], "largest_force_eV_per_angstrom": 0.089, "relaxation_settled": true, "thickest_mixed_layer_angstrom": 0.1, "contact_atoms": 78, "contact_atoms_over_3.6_angstrom_from_the_semiconductors": 54, "structure_from_the_learned_potential": {"lattice_angstrom": [[-1.573, 8.172, 0.0], [-6.291, -5.448, 0.0], [-2.096, 0.012, 37.478]], "species": ["Ni", "Ni", "Ni", "Ni", "Ni", "Ni", "Ni", "Ni", "Ni", "Al", "Al", "Al", "Al", "Al", "Al", "Ni", "Ni", "Ni", "Ni", "N", "N", "N", "N", "N", "N", "N", "Ga", "Ga", "Ga", "Ga", "Ga", "Ga", "Ga", "N", "N", "N", "N", "N", "N", "N", "Al", "Al", "Al", "Al", "Al", "Al", "Al", "N", "N", "N", "N", "N", "N", "N", "Ga", "Ga", "Ga", "Ga", "Ga", "Ga", "Ga", "N", "N", "N", "N", "N", "N", "N", "Al", "Al", "Al", "Al", "Al", "Al", "Al", "N", "N", "N", "N", "N", "N", "N", "Ga", "Ga", "Ga", "Ga", "Ga", "Ga", "Ga", "N", "N", "N", "N", "N", "N", "N", "Al", "Al", "Al", "Al", "Al", "Al", "Al", "N", "N", "N", "N", "N", "N", "N", "Ga", "Ga", "Ga", "Ga", "Ga", "Ga", "Ga", "N", "N", "N", "N", "N", "N", "N", "Al", "Al", "Al", "Al", "Al", "Al", "Al", "N", "N", "N", "N", "N", "N", "N", "Al", "Ga", "Ga", "Ga", "Ga", "Ga", "Ga", "Ni", "Ni", "Ni", "Al", "Ni", "Ni", "Ni", "Ga", "Ni", "Ni", "Ni", "Ni", "Ni", "Ni", "Ni", "Ni", "Ni", "Ni", "Ni", "Ni", "Al", "Al", "Al", "Ni", "Ni", "Ni", "Ni", "Ni", "Ni", "Ni", "Ni", "Ni", "Al", "Al", "Al", "Ni", "Ni", "Ni", "Ni", "Ni", "Ni", "Ni", "Ni", "Ni", "Al", "Al", "Al", "Ni", "Ni", "Ni", "Ni", "Ni", "Ni", "Ni", "Ni", "Ni", "Al", "Al", "Al"], "cartesian_positions_angstrom": [[-2.849, -0.473, -14.4], [-2.889, 5.924, -14.4], [-0.545, -0.034, -14.398], [-6.033, 3.161, -14.334], [-3.669, 3.628, -14.315], [-4.446, 1.353, -14.301], [-5.196, -0.948, -14.284], [-1.305, 4.129, -14.284], [-6.072, -3.21, -14.283], [-2.12, 1.788, -14.194], [-6.814, 0.929, -14.195], [-3.638, -2.751, -14.192], [-3.863, 0.045, -12.355], [-5.857, -4.871, -12.355], [-2.845, 4.784, -12.353], [-4.753, 2.753, -12.345], [-1.203, 2.869, -12.266], [-6.341, -0.402, -12.266], [-5.028, -2.492, -12.264], [-3.193, -0.002, -10.604], [-6.268, -5.409, -10.603], [-3.122, 5.406, -10.604], [-4.719, 2.722, -10.478], [-6.301, -0.004, -10.431], [-1.566, 2.714, -10.432], [-4.714, -2.714, -10.427], [-1.572, -0.91, -10.018], [-3.147, 1.806, -9.877], [-4.71, 4.541, -9.872], [-6.298, 1.818, -9.874], [-6.288, -3.626, -9.789], [-1.567, 4.533, -9.788], [-4.727, -0.91, -9.785], [-1.572, -0.909, -7.999], [-3.145, 1.806, -7.904], [-6.299, 1.818, -7.902], [-4.71, 4.544, -7.901], [-6.29, -3.639, -7.855], [-1.579, 4.542, -7.854], [-4.713, -0.905, -7.852], [-4.718, 2.723, -7.331], [-3.152, 5.463, -7.328], [-1.583, 8.157, -7.328], [-3.128, -0.003, -7.328], [-1.582, 2.718, -7.302], [-4.709, -2.73, -7.302], [-6.291, 0.009, -7.301], [-4.718, -2.727, -5.417], [-6.29, 0.003, -5.417], [-3.137, -0.002, -5.436], [-4.719, 2.724, -5.435], [-0.008, -0.007, -5.436], [-1.578, 2.725, -5.418], [-3.149, 5.457, -5.436], [-6.294, -3.636, -4.759], [-1.576, 4.544, -4.759], [-4.714, -0.908, -4.759], [-6.292, 1.82, -4.758], [-1.574, -0.908, -4.75], [-3.149, 1.814, -4.758], [-4.716, 4.539, -4.758], [-6.291, -3.632, -2.798], [-1.573, 4.54, -2.798], [-4.718, -0.908, -2.798], [-6.291, 1.816, -2.798], [-1.573, -0.908, -2.798], [-3.145, 1.816, -2.798], [-4.718, 4.54, -2.798], [-4.718, -2.724, -2.226], [-6.291, 0.0, -2.226], [-3.145, 0.0, -2.226], [-4.718, 2.724, -2.226], [0.0, 0.0, -2.226], [-1.573, 2.724, -2.226], [-3.145, 5.448, -2.226], [-4.718, -2.724, -0.334], [-6.291, 0.0, -0.334], [-3.145, 0.0, -0.334], [-4.718, 2.724, -0.334], [0.0, 0.0, -0.334], [-1.573, 2.724, -0.334], [-3.145, 5.448, -0.334], [-6.291, -3.632, 0.334], [-1.573, 4.54, 0.334], [-4.718, -0.908, 0.334], [-6.291, 1.816, 0.334], [-1.573, -0.908, 0.334], [-3.145, 1.816, 0.334], [-4.718, 4.54, 0.334], [-6.291, -3.632, 2.3], [-1.573, 4.54, 2.3], [-4.718, -0.908, 2.3], [-6.291, 1.816, 2.3], [-1.573, -0.908, 2.3], [-3.145, 1.816, 2.3], [-4.718, 4.54, 2.3], [-4.718, -2.724, 2.872], [-6.291, 0.0, 2.872], [-3.145, 0.0, 2.872], [-4.718, 2.724, 2.872], [0.0, 0.0, 2.872], [-1.573, 2.724, 2.872], [-3.145, 5.448, 2.872], [-4.718, -2.72, 4.768], [-6.292, 0.001, 4.77], [-3.147, 0.001, 4.77], [-4.722, 2.725, 4.768], [-0.0, 0.0, 4.77], [-1.573, 2.726, 4.77], [-3.145, 5.447, 4.768], [-6.289, -3.63, 5.425], [-1.571, 4.543, 5.432], [-4.721, -0.906, 5.432], [-6.291, 1.814, 5.432], [-1.574, -0.91, 5.425], [-3.148, 1.819, 5.425], [-4.719, 4.541, 5.424], [-3.149, 1.822, 7.391], [-6.284, -3.63, 7.391], [-1.575, -0.914, 7.391], [-6.289, 1.814, 7.403], [-4.721, -0.906, 7.403], [-1.57, 4.543, 7.403], [-4.718, 4.541, 7.391], [-0.004, 0.0, 7.95], [-1.569, 2.722, 7.95], [-3.144, 0.006, 7.949], [-3.148, 5.443, 7.962], [-4.711, -2.722, 7.962], [-4.722, 2.73, 7.962], [-6.291, 0.001, 7.986], [-0.021, 0.006, 9.842], [-1.567, 2.706, 9.843], [-3.133, 0.017, 9.843], [-4.666, -2.734, 9.878], [-4.736, 2.776, 9.88], [-3.184, 5.408, 9.879], [-6.293, 0.001, 9.897], [-4.72, 4.541, 10.536], [-1.569, -0.936, 10.54], [-6.269, -3.613, 10.542], [-3.174, 1.828, 10.542], [-4.677, -0.898, 10.568], [-6.321, 1.85, 10.57], [-1.589, 4.499, 10.571], [-3.928, 0.453, 12.749], [-1.568, 7.268, 12.754], [-0.789, 3.179, 12.755], [-6.289, 0.002, 12.807], [-5.448, -4.077, 12.829], [-3.179, 2.769, 12.829], [-5.489, 2.327, 12.837], [-1.571, 0.909, 12.853], [-4.677, -1.852, 12.835], [-2.41, 4.979, 12.84], [-2.377, -1.413, 12.828], [-5.237, 0.915, 14.86], [-4.432, -3.193, 14.862], [-1.312, 5.903, 14.865], [-6.026, -1.366, 14.862], [-4.453, 3.209, 14.865], [-3.692, 5.436, 14.865], [-2.888, 1.374, 14.875], [-1.313, -0.464, 14.875], [-0.512, 1.817, 14.879], [-6.808, 2.718, 14.894], [-3.678, -0.908, 14.884], [-2.092, 3.642, 14.896], [-1.831, 2.27, 16.952], [-6.55, 1.36, 16.947], [-3.407, -2.269, 16.942], [-1.04, 4.542, 16.951], [-5.765, 3.636, 16.956], [-2.62, 0.006, 16.935], [-3.405, 4.091, 16.961], [-0.264, 0.451, 16.95], [-4.981, -0.448, 16.934], [-4.195, 1.829, 16.929], [-2.619, 6.35, 16.93], [-5.764, -2.726, 16.929], [-3.931, 0.466, 18.987], [-2.35, 4.996, 19.025], [-5.51, -4.084, 19.015], [-3.144, 2.73, 19.025], [-1.567, 7.26, 19.015], [-4.724, -1.818, 18.989], [-5.498, 2.276, 19.017], [-2.348, -1.363, 18.987], [-0.787, 3.178, 19.021], [-6.287, 0.002, 19.038], [-4.717, 4.544, 19.038], [-1.573, 0.909, 19.035], [-6.026, -1.375, 21.09], [-4.445, 3.181, 21.121], [-1.304, -0.461, 21.077], [-5.234, 0.921, 21.086], [-3.653, 5.459, 21.09], [-0.526, 1.826, 21.116], [-1.31, 5.899, 21.126], [-4.464, -3.176, 21.083], [-2.894, 1.372, 21.092], [-2.094, 3.635, 21.117], [-6.812, 2.725, 21.073], [-3.668, -0.906, 20.983]]}, "structure_relaxed_in_r2scan": {"lattice_angstrom": [[-1.573, 8.172, 0.0], [-6.291, -5.448, 0.0], [-2.097, 0.008, 37.496]], "species": ["Ni", "Ni", "Ni", "Ni", "Ni", "Ni", "Ni", "Ni", "Ni", "Al", "Al", "Al", "Al", "Al", "Al", "Ni", "Ni", "Ni", "Ni", "N", "N", "N", "N", "N", "N", "N", "Ga", "Ga", "Ga", "Ga", "Ga", "Ga", "Ga", "N", "N", "N", "N", "N", "N", "N", "Al", "Al", "Al", "Al", "Al", "Al", "Al", "N", "N", "N", "N", "N", "N", "N", "Ga", "Ga", "Ga", "Ga", "Ga", "Ga", "Ga", "N", "N", "N", "N", "N", "N", "N", "Al", "Al", "Al", "Al", "Al", "Al", "Al", "N", "N", "N", "N", "N", "N", "N", "Ga", "Ga", "Ga", "Ga", "Ga", "Ga", "Ga", "N", "N", "N", "N", "N", "N", "N", "Al", "Al", "Al", "Al", "Al", "Al", "Al", "N", "N", "N", "N", "N", "N", "N", "Ga", "Ga", "Ga", "Ga", "Ga", "Ga", "Ga", "N", "N", "N", "N", "N", "N", "N", "Al", "Al", "Al", "Al", "Al", "Al", "Al", "N", "N", "N", "N", "N", "N", "N", "Al", "Ga", "Ga", "Ga", "Ga", "Ga", "Ga", "Ni", "Ni", "Ni", "Al", "Ni", "Ni", "Ni", "Ga", "Ni", "Ni", "Ni", "Ni", "Ni", "Ni", "Ni", "Ni", "Ni", "Ni", "Ni", "Ni", "Al", "Al", "Al", "Ni", "Ni", "Ni", "Ni", "Ni", "Ni", "Ni", "Ni", "Ni", "Al", "Al", "Al", "Ni", "Ni", "Ni", "Ni", "Ni", "Ni", "Ni", "Ni", "Ni", "Al", "Al", "Al", "Ni", "Ni", "Ni", "Ni", "Ni", "Ni", "Ni", "Ni", "Ni", "Al", "Al", "Al"], "cartesian_positions_angstrom": [[-2.85, -0.481, -14.419], [-2.882, 5.933, -14.414], [-0.555, -0.025, -14.412], [-6.052, 3.181, -14.292], [-3.65, 3.644, -14.297], [-4.45, 1.33, -14.278], [-5.2, -0.944, -14.311], [-1.301, 4.134, -14.307], [-6.08, -3.204, -14.308], [-2.122, 1.797, -14.237], [-6.815, 0.932, -14.236], [-3.647, -2.743, -14.23], [-3.829, -0.032, -12.358], [-5.942, -4.848, -12.356], [-2.801, 4.84, -12.356], [-4.721, 2.736, -12.379], [-1.214, 2.882, -12.269], [-6.327, -0.4, -12.27], [-5.04, -2.496, -12.27], [-3.193, -0.008, -10.597], [-6.269, -5.404, -10.598], [-3.114, 5.405, -10.598], [-4.718, 2.724, -10.478], [-6.299, -0.004, -10.419], [-1.566, 2.715, -10.419], [-4.714, -2.715, -10.418], [-1.571, -0.91, -10.014], [-3.15, 1.809, -9.877], [-4.711, 4.538, -9.874], [-6.291, 1.821, -9.875], [-6.286, -3.62, -9.784], [-1.561, 4.529, -9.784], [-4.73, -0.913, -9.782], [-1.572, -0.909, -7.991], [-3.146, 1.804, -7.9], [-6.3, 1.821, -7.899], [-4.708, 4.545, -7.898], [-6.29, -3.639, -7.847], [-1.577, 4.542, -7.847], [-4.713, -0.906, -7.846], [-4.717, 2.723, -7.329], [-3.15, 5.462, -7.324], [-1.582, 8.158, -7.325], [-3.129, -0.003, -7.325], [-1.583, 2.717, -7.299], [-4.708, -2.731, -7.298], [-6.29, 0.011, -7.298], [-4.716, -2.728, -5.412], [-6.288, 0.003, -5.412], [-3.135, -0.003, -5.43], [-4.718, 2.724, -5.431], [-0.007, -0.008, -5.43], [-1.577, 2.724, -5.413], [-3.148, 5.458, -5.43], [-6.293, -3.637, -4.76], [-1.575, 4.544, -4.76], [-4.713, -0.908, -4.76], [-6.291, 1.82, -4.759], [-1.572, -0.908, -4.751], [-3.148, 1.813, -4.759], [-4.714, 4.538, -4.759], [-6.291, -3.632, -2.798], [-1.573, 4.54, -2.798], [-4.718, -0.908, -2.798], [-6.291, 1.816, -2.798], [-1.573, -0.908, -2.798], [-3.145, 1.816, -2.798], [-4.718, 4.54, -2.798], [-4.718, -2.724, -2.226], [-6.291, 0.0, -2.226], [-3.145, 0.0, -2.226], [-4.718, 2.724, -2.226], [0.0, 0.0, -2.226], [-1.573, 2.724, -2.226], [-3.145, 5.448, -2.226], [-4.718, -2.724, -0.334], [-6.291, 0.0, -0.334], [-3.145, 0.0, -0.334], [-4.718, 2.724, -0.334], [0.0, 0.0, -0.334], [-1.573, 2.724, -0.334], [-3.145, 5.448, -0.334], [-6.291, -3.632, 0.334], [-1.573, 4.54, 0.334], [-4.718, -0.908, 0.334], [-6.291, 1.816, 0.334], [-1.573, -0.908, 0.334], [-3.145, 1.816, 0.334], [-4.718, 4.54, 0.334], [-6.291, -3.632, 2.3], [-1.573, 4.54, 2.3], [-4.718, -0.908, 2.3], [-6.291, 1.816, 2.3], [-1.573, -0.908, 2.3], [-3.145, 1.816, 2.3], [-4.718, 4.54, 2.3], [-4.718, -2.724, 2.872], [-6.291, 0.0, 2.872], [-3.145, 0.0, 2.872], [-4.718, 2.724, 2.872], [0.0, 0.0, 2.872], [-1.573, 2.724, 2.872], [-3.145, 5.448, 2.872], [-4.718, -2.721, 4.764], [-6.292, 0.001, 4.766], [-3.149, 0.001, 4.768], [-4.722, 2.725, 4.764], [-0.0, -0.001, 4.768], [-1.573, 2.726, 4.767], [-3.146, 5.447, 4.764], [-6.289, -3.63, 5.422], [-1.572, 4.544, 5.429], [-4.723, -0.907, 5.429], [-6.291, 1.814, 5.43], [-1.575, -0.91, 5.421], [-3.149, 1.82, 5.421], [-4.72, 4.541, 5.422], [-3.154, 1.825, 7.383], [-6.285, -3.629, 7.384], [-1.578, -0.914, 7.384], [-6.292, 1.814, 7.396], [-4.726, -0.906, 7.395], [-1.573, 4.546, 7.395], [-4.721, 4.542, 7.384], [-0.006, -0.0, 7.946], [-1.571, 2.724, 7.944], [-3.149, 0.007, 7.943], [-3.149, 5.443, 7.964], [-4.714, -2.72, 7.965], [-4.726, 2.731, 7.963], [-6.294, 0.001, 7.991], [-0.024, 0.008, 9.831], [-1.571, 2.705, 9.828], [-3.136, 0.018, 9.827], [-4.666, -2.736, 9.876], [-4.738, 2.781, 9.873], [-3.188, 5.41, 9.873], [-6.297, 0.001, 9.896], [-4.72, 4.542, 10.534], [-1.574, -0.93, 10.536], [-6.276, -3.612, 10.537], [-3.174, 1.827, 10.534], [-4.675, -0.895, 10.584], [-6.326, 1.854, 10.585], [-1.596, 4.494, 10.588], [-3.944, 0.449, 12.757], [-1.572, 7.268, 12.77], [-0.811, 3.193, 12.76], [-6.298, 0.002, 12.825], [-5.468, -4.066, 12.836], [-3.195, 2.764, 12.834], [-5.504, 2.341, 12.858], [-1.583, 0.909, 12.851], [-4.676, -1.863, 12.853], [-2.438, 4.976, 12.866], [-2.381, -1.406, 12.829], [-5.236, 0.914, 14.878], [-4.429, -3.196, 14.872], [-1.311, 5.905, 14.884], [-6.022, -1.364, 14.879], [-4.449, 3.212, 14.871], [-3.692, 5.442, 14.875], [-2.886, 1.377, 14.881], [-1.311, -0.46, 14.882], [-0.512, 1.815, 14.882], [-6.808, 2.716, 14.9], [-3.677, -0.903, 14.882], [-2.085, 3.642, 14.895], [-1.826, 2.271, 16.952], [-6.543, 1.359, 16.962], [-3.404, -2.267, 16.949], [-1.035, 4.541, 16.956], [-5.759, 3.632, 16.969], [-2.615, 0.006, 16.936], [-3.398, 4.094, 16.964], [-0.257, 0.45, 16.958], [-4.976, -0.45, 16.944], [-4.188, 1.834, 16.932], [-2.616, 6.352, 16.936], [-5.755, -2.732, 16.931], [-3.935, 0.468, 18.989], [-2.347, 4.997, 19.033], [-5.508, -4.084, 19.031], [-3.144, 2.732, 19.029], [-1.565, 7.263, 19.03], [-4.723, -1.821, 18.995], [-5.5, 2.277, 19.034], [-2.345, -1.358, 18.993], [-0.786, 3.176, 19.022], [-6.286, 0.003, 19.046], [-4.716, 4.546, 19.04], [-1.572, 0.911, 19.039], [-6.032, -1.37, 21.08], [-4.453, 3.188, 21.126], [-1.307, -0.452, 21.093], [-5.244, 0.921, 21.097], [-3.662, 5.463, 21.081], [-0.533, 1.826, 21.128], [-1.312, 5.903, 21.133], [-4.467, -3.174, 21.094], [-2.898, 1.371, 21.083], [-2.099, 3.636, 21.126], [-6.818, 2.73, 21.125], [-3.672, -0.901, 20.985]]}}], "notes_on_the_results": {"notes": ["the learned potential has no spin; in r²SCAN the moments were started parallel, and some may have turned over; no other start was tried, though another order may lie lower, and the real crystal may be antiferromagnetic or nonmagnetic"]}, "run_times": ["structure search with the learned potential PET-MAD, 2 runs (204 to 205 atoms): 726 to 1,352 s each on 16 vCPUs (AMD EPYC, Intel Xeon).", "r²SCAN relaxation in our DFT code, 2 runs (204 to 205 atoms): 627 to 927 s each on 16 vCPUs (AMD EPYC).", "r²SCAN single point in our DFT code (205 atoms): 2,819 s on 60 vCPUs (Intel Xeon).", "r²SCAN single point in our DFT code (204 atoms): 1,052 s on 60 vCPUs (Intel Xeon).", "r²SCAN relaxation of the bulk contact, strained and unstrained, in our DFT code, 2 runs (4 atoms): 35 to 42 s each on 4 vCPUs (AMD EPYC)."]}